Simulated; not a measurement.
{"formula": "Zn11In", "space_group": "I4_1/amd", "property": "plasma frequency and Fermi velocity", "method": {"name": "r²SCAN", "program": "The DFT code and BoltzTraP2 26.3.1", "known_error": "In our tests on 28 metals, its plasma frequencies missed the measured ones by 13% in the median and were mostly too high, most of all in the magnets Fe and FeSn, at 1.7 and 2.6 times the measured."}, "notes": ["BoltzTraP2 interpolated the bands from 2615 irreducible k-points. The sums over the Fermi surface are at 300 K, without spin–orbit coupling. The plasma frequency is Drude's, unscreened. All electrons are taken to have one mean free path λ, which isn't calculated. Correlations that make electrons heavier are left out."], "structure": {"origin_choice": 2, "cell": {"a": 10.712, "c": 6.63}, "sites": [["Zn", "4a", 0, 0.75, 0.125], ["Zn", "8c", 0, 0, 0], ["Zn", "32i", 0.1222, 0.0457, 0.6799], ["In", "4b", 0, 0.25, 0.375]], "relaxed_in": "r²SCAN", "starting_structure": "a calculated one from the Alexandria database"}, "values": {"plasma_frequency_eV": 5.44, "rms_fermi_velocity_1e5_m_per_s": 8.55, "resistivity_times_mean_free_path_1e-16_ohm_m2": 15.2, "lowest_plasma_frequency_eV": 5.18, "highest_plasma_frequency_eV": 5.92, "resistivity_times_mean_free_path_along_best_axis_1e-16_ohm_m2": 13.2, "resistivity_times_mean_free_path_along_worst_axis_1e-16_ohm_m2": 16.4}, "ground_state": {"method": "r²SCAN", "program": "dft", "energy_above_hull_meV_per_atom": 38, "magnetic_order": "none"}, "notes_on_the_results": {"notes": ["The plasma frequency is 5.18 eV in the ab plane and 5.92 along c, with a root mean square of 5.44. On their own k-mesh, these sums have 0.25 states per eV and atom at the Fermi level.", "The resistivity times λ is 16.4 × 10⁻¹⁶ Ω m² in the ab plane and 13.2 along c, with a harmonic mean of 15.2."]}, "run_times": {"this_property": ["r²SCAN single point with band energies, 12 runs (24 atoms, 160 k-points): from 35 s (bands at 29 k-points) to 8.0 min (bands at 1,308 k-points) on 16 vCPUs, summing to 29 min.", "BoltzTraP2, band interpolation and Boltzmann transport, 6 runs (24 atoms, 11 bands): from 8 s (29 irreducible k-points) to 52 s (2,615 irreducible k-points) on 4 vCPUs (Intel Xeon), summing to 1.9 min.", "Together these used 7.9 vCPU-hours."]}}